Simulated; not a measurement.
{"formula": "CuPdZr2F11", "space_group": "C2/m", "property": "lattice thermal conductivity", "of": {"temperature_K": 300}, "method": {"name": "harmonic phonons by finite displacements in r²SCAN", "program": "Our DFT code for the forces and phonopy 4.13 for the interpolation, with our own scripts for the force constants and sums", "known_error": "In our tests of r²SCAN, 11 of 136 crystals with a measured structure had an imaginary mode, and in 7 crystals whose lowest mode was at 20i to 73i cm⁻¹, VASP's lay within 9 cm⁻¹ of it."}, "notes": ["The electrons are smeared by 0.15 eV, which weakens any anomaly that comes from the Fermi surface.", "The k-points can move a metal's low modes far: in our tests a denser mesh raised one by half in one metal, and made a large imaginary one real in another.", "The spectrum is that of this magnetic state, and weak moments that the real metal lacks could hide an instability.", "The remaining notes are on the crystal's structure and ground state.", "Without a U, r²SCAN can turn an insulating oxide or halide with moments into a metal.", "r²SCAN can give a metal moments that are too large, or that the real one lacks, and can choose the wrong order."], "caution": "Some of these results are doubtful; see the notes after them.", "structure": {"cell": {"a": 9.119, "b": 6.835, "c": 7.897, "beta": 116.16}, "sites": [["Cu", "2a", 0, 0, 0], ["Pd", "2c", 0, 0, 0.5], ["Zr", "4i", 0.4856, 0, 0.2251], ["F", "2d", 0, 0.5, 0.5], ["F", "4g", 0, 0.3306, 0], ["F", "4i", 0.2384, 0, 0.0981], ["F", "4i", 0.2737, 0, 0.6495], ["F", "8j", -0.0181, 0.2114, 0.2844]], "relaxed_in": "r²SCAN", "starting_structure": "a calculated one from the Open Quantum Materials Database"}, "values": {"conductivity_W_per_m_K": null}, "ground_state": {"method": "r²SCAN", "program": "our DFT code", "energy_above_hull_meV_per_atom": 99, "magnetic_order": "ferromagnetic", "kind_of_order_is_decided_in_this_method": false}, "notes_on_the_results": {"notes": ["No conductivity was calculated, since the Boltzmann equation needs every phonon to be real.", "There are imaginary modes at 5 of the 6 wavevectors that were calculated. The lowest calculated mode is 35i cm⁻¹ at Γ. It has 100% of its kinetic energy on F. F moves furthest. So in r²SCAN the crystal would distort at 0 K, but that functional can invent such a mode in a magnetic metal. In our test it gave a stable ferromagnet (hcp Co) a mode of about 250i cm⁻¹ in two codes, where PBEsol has a real one at 266 cm⁻¹.", "The remaining notes are on the crystal's structure and ground state.", "The magnetic order is undecided, since the lowest states are too close to rank with confidence.", "The ground state's Fermi level lies about 0.2 eV above a gap of about 0.7 eV, with 1 electron between them for every 15 atoms, and about 0.6 eV below a gap of about 1.6 eV, with 2 holes between them for every 15 atoms."]}, "run_times": {"this_property": ["Our DFT code, r²SCAN single point, 256 runs (spin-polarised): from 22 s (15 atoms, 240 k-points) to 6.2 min (30 atoms, 240 k-points) on 16 vCPUs, summing to 10 h.", "phonopy, phonon spectrum and thermal properties from given force constants (15 atoms): 2 s on 4 vCPUs (AMD EPYC).", "phonopy, phonon density of states from given force constants (15 atoms): 2 s on 4 vCPUs (AMD EPYC).", "Together these used 159 vCPU-hours."]}}